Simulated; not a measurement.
{"material": "amorphous SiO₂/largely crystalline HfO₂ with an oxide layer of 50% Gd and 50% La, at 10.9×10¹⁴ cations/cm²", "family": "thinner and thicker dipole layers between amorphous silica and largely crystalline hafnia", "design": {"dopant": "Gd", "codopant": "La", "share": 50, "cations": 12}, "added_cations_1e14_per_cm2": {"Gd": 5.44, "La": 5.44}, "method": "Learned potentials made this structure. NEP89 quenched the two films, and PET-MAD relaxed them, and then, with every mass set to 25 u, melted the middle of the stack at 5000 K, held it at 3200 K for 4.5 ps, cooled it to 1400 K in 9 ps and then to 100 K, and relaxed it. r²SCAN in VASP at 420 eV (PAW, Γ point, dipole correction) then relaxed it for up to 12 steps, towards 0.12 eV/Å. Atoms tagged 0 stayed where the potentials put them, and those tagged 2 moved as one body. A threshold shift is the vacuum step of a blank, which is the same stack with a layer of HfO₂, less this stack's. The learned potential is poor for open 4f shells, so it melted Y in place of Gd, and only the DFT relaxation tells the two apart. There Gd is trivalent, with its 4f electrons held in the core, so their levels are left out of the gap. Our DFT code has no PAW file of Eu, Gd or Yb with 4f in the core, so VASP calculated these cells. The undoped ones are our DFT code's. The blank's layer has as many cations as this one. What HSE06 adds to the blank is taken from a blank with eight. No cell was tested for whether bonds still join the silica to the hafnia.", "check_against_measurements": "At this dose the method failed its check. With La, Al and Y, mean shifts from the blank were 0.37 V off, where predicting no shift gives 0.29, though the three came out in the measured order. From the stack with no layer, which wasn't the check's zero, they were 0.20 V off. The measured values were interpolated or scaled from other doses, and the other elements and quantities are unchecked at this one. Measured with Gd alone, in other stacks: about −0.35 V from a cap of unknown dose, though +0.11 V without the gate's silicon overlayer (Caraveo-Frescas et al., Applied Physics Letters, 2012). Measured with La alone, in other stacks: −55 mV for each 10¹⁴/cm² (Suarez-Segovia et al., IEEE Electron Device Letters), and −0.35 V from a cap of unknown dose (Sato et al., VLSI Symposium 2008).", "limits": "There is no silicon channel, gate metal or fixed charge, and the layer was put at the interface by hand. The potentials have no explicit long-range electrostatics. PET-MAD's energies favour large dipoles more than r²SCAN's do, so it probably exaggerates differences between layers. The slab's free faces can set its gap. The melt's height is fixed by an assumed volume for each oxide, which the added thickness mostly repeats.", "note": "This is one small glass. Its step scatters from glass to glass by 0.6 to 1.2 V, depending on the layer, so only the mean of many is a prediction. A state's shares are of its weight inside VASP's PAW spheres, and another division would give other shares.", "zero_of_the_shifts": "The blank only adds HfO₂ to HfO₂, which should shift nothing, yet its vacuum step lies 0.41 ± 0.05 V from that of the stack with no layer, for an unknown cause. So the zero of these shifts is unsure by about that much, and those from the blank were mostly more negative than the measured ones.", "threshold_shift_of_all_cells_V": {"mean": -0.717, "standard_error": 0.077, "cells": 127, "mean_from_the_stack_with_no_layer": -0.307}, "r2SCAN": {"vacuum_step_hafnia_less_silica_eV": -1.01, "slab_gap_eV": 4.338, "highest_filled_state_shares": {"Si": 0.0, "O": 0.91, "Hf": 0.05, "La": 0.02, "Gd": 0.02}, "lowest_empty_state_shares": {"Si": 0.0, "O": 0.14, "Hf": 0.85, "La": 0.0, "Gd": 0.0}, "threshold_shift_V": -0.443, "largest_force_left_eV_per_angstrom": 0.598, "dopants": {"Gd": {"effective_coordination_number": 5.08, "oxygen_bond_angstrom": 2.238, "share_of_its_oxygens_on_Si": 0.29, "share_of_its_oxygens_on_Hf": 0.58}, "La": {"effective_coordination_number": 5.45, "oxygen_bond_angstrom": 2.452, "share_of_its_oxygens_on_Si": 0.33, "share_of_its_oxygens_on_Hf": 0.7}}, "Si_O_Si_bridges": 41, "oxygens_on_one_Si": 14, "O_O_bonds": 0}, "structure_from_the_learned_potentials": {"cell_angstrom": [10.5, 10.5, 31.0], "elements": "Si O Si O O O O O O Si O O Si O O O Si O O O Si O O O Si O O O O O Si O Si Si Si Si Si Si O O O O O Si Si O O O Si O O Si O Si Si O O Si O Si O O O O Si O O O O O Si O O O O Hf O O O O Hf O O Hf O Hf Hf O O O O O Hf O Hf O Hf O Hf Hf Hf O Hf O Hf O Hf O Hf O O Hf O O Hf O Hf O O O O O O Hf Hf Hf Hf O O O O Hf O O O O O O O O O Hf O O O O La O O O La O Gd Gd O O La O O O Gd O O Gd O O La La Gd O O O Gd La", "tags": "110101100111101110000000111110101111000111001001001010011001101110010001122221121222121211112112111212122211222112112211121112211222222211112212111111111111111111111111111111", "positions_angstrom": [[8.511, 5.42, 11.416], [10.278, 0.569, 10.667], [9.562, 9.841, 6.602], [9.712, 7.721, 14.869], [8.583, 8.67, 5.993], [7.566, 6.274, 10.405], [10.078, 2.72, 12.008], [3.155, 3.699, 8.157], [9.185, 4.072, 5.897], [2.385, 5.796, 11.363], [1.43, 0.778, 12.85], [2.39, 0.053, 10.483], [7.754, 7.828, 9.838], [2.905, 9.26, 7.889], [3.883, 8.463, 10.234], [5.903, 3.333, 10.153], [2.702, 9.204, 9.493], [1.441, 1.63, 7.592], [7.373, 2.01, 6.076], [2.531, 6.176, 7.607], [7.741, 3.559, 6.528], [5.068, 5.57, 7.886], [2.299, 7.861, 5.666], [6.284, 1.317, 8.348], [1.069, 0.017, 11.485], [1.18, 2.972, 9.865], [9.36, 7.977, 10.097], [5.061, 4.976, 12.148], [6.927, 8.821, 10.762], [8.574, 0.166, 7.618], [4.571, 5.99, 13.326], [7.752, 3.458, 8.183], [9.338, 8.652, 17.855], [6.991, 2.498, 9.262], [6.043, 3.768, 11.731], [9.163, 1.461, 11.435], [7.122, 0.737, 7.091], [2.515, 6.272, 5.989], [0.587, 4.054, 7.612], [3.216, 6.566, 12.55], [8.544, 0.697, 12.704], [3.276, 5.54, 10.024], [2.121, 0.061, 5.688], [1.067, 1.28, 6.023], [9.627, 6.204, 14.245], [4.037, 5.784, 5.512], [10.129, 0.573, 5.689], [1.251, 8.51, 9.501], [3.575, 5.255, 8.441], [0.416, 9.106, 7.113], [7.572, 4.23, 12.024], [7.108, 8.424, 6.692], [8.481, 5.352, 15.046], [5.492, 5.781, 6.326], [1.964, 9.177, 6.563], [5.617, 7.21, 13.504], [1.03, 6.61, 11.125], [1.657, 3.068, 8.329], [7.347, 8.009, 8.252], [0.424, 3.738, 11.078], [9.124, 6.264, 12.672], [6.373, 9.893, 6.533], [0.589, 5.561, 14.533], [1.736, 4.354, 11.887], [0.337, 7.988, 10.688], [0.985, 2.749, 5.314], [1.237, 5.369, 5.441], [8.052, 1.906, 10.34], [6.233, 7.219, 6.06], [6.572, 4.59, 6.0], [0.334, 4.105, 6.011], [4.251, 5.422, 14.781], [9.137, 2.158, 15.231], [2.358, 8.104, 23.865], [0.595, 3.17, 25.68], [4.107, 6.99, 24.152], [5.852, 5.584, 23.666], [0.492, 1.443, 22.037], [4.222, 1.483, 21.991], [7.611, 0.364, 25.617], [5.876, 0.119, 21.555], [4.103, 3.174, 25.679], [0.601, 0.362, 25.623], [4.1, 1.739, 24.154], [7.584, 2.541, 18.087], [0.607, 6.987, 24.159], [9.558, 5.443, 21.539], [7.598, 3.173, 25.676], [7.552, 6.507, 21.858], [0.499, 9.405, 21.395], [1.272, 1.818, 17.209], [7.306, 9.905, 15.192], [9.349, 4.323, 25.253], [2.162, 9.326, 19.211], [5.69, 5.641, 21.472], [2.345, 0.327, 23.668], [9.438, 0.211, 21.512], [0.652, 6.852, 21.993], [3.445, 5.559, 18.494], [2.349, 4.322, 25.254], [4.414, 8.729, 19.058], [5.85, 2.855, 23.859], [0.622, 8.005, 19.985], [4.099, 5.614, 25.62], [0.597, 1.737, 24.151], [4.113, 8.422, 25.68], [7.595, 7.89, 20.04], [7.571, 9.366, 21.456], [5.852, 4.324, 25.248], [7.606, 8.423, 25.678], [5.857, 8.107, 23.857], [2.312, 5.658, 21.588], [9.269, 1.362, 19.899], [9.35, 5.583, 23.673], [7.594, 2.564, 20.124], [8.028, 7.685, 17.767], [9.36, 9.575, 25.249], [9.36, 8.105, 23.865], [4.065, 6.672, 22.118], [9.866, 3.926, 17.217], [4.245, 10.306, 17.745], [0.611, 8.42, 25.686], [3.708, 4.702, 20.478], [2.257, 0.16, 17.644], [8.113, 3.526, 16.366], [7.602, 1.739, 24.147], [5.86, 9.572, 25.249], [4.328, 9.458, 20.974], [5.99, 1.229, 19.868], [5.854, 0.33, 23.666], [7.598, 5.616, 25.626], [7.606, 6.99, 24.153], [4.103, 0.364, 25.622], [2.348, 2.851, 23.868], [9.355, 0.33, 23.662], [2.343, 5.579, 23.67], [0.82, 4.394, 21.151], [6.49, 4.855, 16.545], [9.42, 6.777, 20.086], [5.738, 6.876, 19.889], [0.601, 5.612, 25.63], [2.358, 9.573, 25.254], [7.625, 1.484, 21.988], [9.349, 2.857, 23.86], [8.863, 4.061, 20.362], [9.772, 4.776, 10.597], [0.364, 2.95, 19.156], [2.221, 6.703, 19.816], [1.646, 9.57, 16.115], [4.226, 3.755, 18.045], [6.873, 0.359, 17.331], [5.56, 2.556, 12.663], [6.699, 0.988, 13.852], [5.171, 8.7, 11.891], [3.112, 2.54, 14.791], [0.575, 9.009, 11.953], [9.76, 10.183, 14.742], [2.028, 5.228, 17.235], [4.062, 7.257, 17.646], [0.236, 7.815, 17.868], [4.28, 2.632, 19.973], [9.294, 9.165, 19.446], [6.351, 2.165, 15.691], [4.71, 3.585, 15.931], [9.266, 9.994, 16.995], [6.336, 9.207, 19.014], [1.615, 7.216, 16.022], [0.835, 3.28, 15.461], [3.458, 1.628, 12.935], [4.848, 10.491, 13.064], [2.397, 1.552, 19.622], [6.134, 3.828, 20.829], [2.331, 0.212, 21.377], [6.805, 6.879, 15.801]]}, "structure_after_r2SCAN": {"cell_angstrom": [10.5, 10.5, 31.0], "elements": "Si O Si O O O O O O Si O O Si O O O Si O O O Si O O O Si O O O O O Si O Si Si Si Si Si Si O O O O O Si Si O O O Si O O Si O Si Si O O Si O Si O O O O Si O O O O O Si O O O O Hf O O O O Hf O O Hf O Hf Hf O O O O O Hf O Hf O Hf O Hf Hf Hf O Hf O Hf O Hf O Hf O O Hf O O Hf O Hf O O O O O O Hf Hf Hf Hf O O O O Hf O O O O O O O O O Hf O O O O La O O O La O Gd Gd O O La O O O Gd O O Gd O O La La Gd O O O Gd La", "tags": "110101100111101110000000111110101111000111001001001010011001101110010001122221121222121211112112111212122211222112112211121112211222222211112212111111111111111111111111111111", "positions_angstrom": [[8.476, 5.306, 11.297], [10.351, 0.468, 10.512], [9.562, 9.841, 6.602], [9.611, 7.408, 14.782], [8.583, 8.67, 5.993], [7.557, 6.185, 10.287], [10.089, 2.564, 11.971], [3.155, 3.699, 8.157], [9.185, 4.072, 5.897], [2.338, 5.673, 11.34], [1.352, 0.576, 12.821], [2.438, -0.145, 10.536], [7.808, 7.748, 9.788], [2.905, 9.26, 7.889], [4.037, 8.334, 10.077], [5.873, 3.228, 10.145], [2.779, 9.065, 9.476], [1.441, 1.63, 7.592], [7.373, 2.01, 6.076], [2.531, 6.176, 7.607], [7.741, 3.559, 6.528], [5.068, 5.57, 7.886], [2.299, 7.861, 5.666], [6.284, 1.317, 8.348], [1.036, -0.157, 11.434], [1.194, 2.88, 9.848], [9.428, 7.808, 9.886], [4.956, 4.871, 12.066], [7.118, 8.768, 10.793], [8.574, 0.166, 7.618], [4.474, 5.877, 13.251], [7.752, 3.458, 8.183], [9.288, 8.225, 17.628], [7.01, 2.473, 9.255], [5.993, 3.69, 11.713], [9.211, 1.296, 11.328], [7.122, 0.737, 7.091], [2.515, 6.272, 5.989], [0.587, 4.054, 7.612], [3.131, 6.5, 12.509], [8.638, 0.417, 12.525], [3.259, 5.498, 10.017], [2.121, 0.061, 5.688], [1.067, 1.28, 6.023], [9.581, 5.936, 14.08], [4.037, 5.784, 5.512], [10.129, 0.573, 5.689], [1.374, 8.293, 9.484], [3.575, 5.255, 8.441], [0.416, 9.106, 7.113], [7.517, 4.168, 11.955], [7.108, 8.424, 6.692], [8.461, 4.987, 14.79], [5.492, 5.781, 6.326], [1.964, 9.177, 6.563], [5.59, 7.031, 13.426], [0.955, 6.422, 11.079], [1.657, 3.068, 8.329], [7.347, 8.009, 8.252], [0.406, 3.616, 11.053], [9.089, 6.174, 12.52], [6.373, 9.893, 6.533], [0.548, 5.278, 14.269], [1.732, 4.216, 11.85], [0.344, 7.81, 10.587], [0.985, 2.749, 5.314], [1.237, 5.369, 5.441], [8.085, 1.84, 10.292], [6.233, 7.219, 6.06], [6.572, 4.59, 6.0], [0.334, 4.105, 6.011], [4.114, 5.302, 14.684], [8.919, 1.788, 14.977], [2.21, 7.479, 23.515], [0.448, 2.546, 25.33], [3.959, 6.366, 23.802], [5.705, 4.959, 23.316], [0.323, 0.852, 21.701], [4.093, 0.906, 21.65], [7.464, -0.261, 25.267], [5.748, -0.431, 21.228], [3.955, 2.55, 25.328], [0.454, -0.263, 25.273], [3.953, 1.115, 23.804], [7.58, 2.134, 17.863], [0.459, 6.363, 23.808], [9.418, 4.921, 21.199], [7.451, 2.549, 25.326], [7.415, 5.937, 21.526], [0.371, 8.816, 21.121], [1.07, 1.313, 16.788], [7.24, 9.569, 14.97], [9.202, 3.698, 24.903], [2.035, 8.845, 18.922], [5.557, 5.081, 21.136], [2.198, -0.298, 23.318], [9.293, -0.407, 21.154], [0.521, 6.273, 21.667], [3.404, 5.104, 18.232], [2.201, 3.698, 24.904], [4.259, 8.31, 18.698], [5.703, 2.23, 23.508], [0.51, 7.45, 19.702], [3.952, 4.99, 25.27], [0.449, 1.112, 23.801], [3.966, 7.798, 25.33], [7.441, 7.339, 19.684], [7.388, 8.794, 21.105], [5.704, 3.7, 24.898], [7.459, 7.798, 25.328], [5.71, 7.482, 23.507], [2.174, 5.094, 21.249], [9.117, 0.801, 19.599], [9.202, 4.958, 23.323], [7.475, 2.027, 19.876], [7.987, 7.248, 17.516], [9.212, 8.951, 24.899], [9.213, 7.48, 23.515], [3.929, 6.093, 21.784], [9.793, 3.558, 16.927], [4.081, 9.925, 17.468], [0.464, 7.795, 25.336], [3.569, 4.148, 20.164], [2.091, -0.275, 17.372], [8.007, 3.171, 16.155], [7.455, 1.114, 23.797], [5.712, 8.948, 24.898], [4.23, 8.911, 20.632], [5.909, 0.678, 19.532], [5.707, -0.294, 23.316], [7.45, 4.991, 25.275], [7.459, 6.365, 23.803], [3.956, -0.261, 25.272], [2.2, 2.226, 23.518], [9.208, -0.295, 23.312], [2.196, 4.954, 23.32], [0.68, 3.874, 20.762], [6.438, 4.522, 16.261], [9.286, 6.254, 19.76], [5.631, 6.275, 19.528], [0.453, 4.987, 25.28], [2.211, 8.948, 24.904], [7.48, 0.89, 21.674], [9.202, 2.233, 23.51], [8.722, 3.518, 20.088], [9.729, 4.597, 10.521], [0.148, 2.439, 18.803], [2.128, 6.195, 19.517], [1.537, 9.117, 15.823], [4.264, 3.337, 17.77], [6.807, -0.037, 17.09], [5.556, 2.512, 12.703], [6.786, 0.791, 13.697], [5.27, 8.529, 11.801], [2.97, 2.34, 14.476], [0.494, 8.843, 11.854], [9.814, 9.836, 14.594], [2.061, 4.714, 16.919], [3.88, 6.841, 17.348], [0.169, 7.367, 17.612], [4.161, 2.08, 19.598], [9.192, 8.663, 19.236], [6.251, 1.824, 15.572], [4.607, 3.295, 15.627], [9.209, 9.599, 16.823], [6.193, 8.659, 18.632], [1.68, 6.773, 15.771], [0.718, 2.928, 15.137], [3.425, 1.488, 12.613], [4.86, 10.402, 12.812], [2.207, 1.052, 19.219], [5.992, 3.273, 20.515], [2.179, -0.331, 21.022], [6.814, 6.576, 15.558]]}, "run_times": ["melt and quench of 2 cells with the learned potential PET-MAD, 64 runs (174 atoms): 2,532 to 4,941 s each on 4 vCPUs (AMD EPYC, Intel Xeon).", "r²SCAN relaxation in VASP, 127 runs (174 atoms): 2,236 to 8,205 s each on 16 vCPUs (AMD EPYC, Intel Xeon).", "HSE06 single point in VASP, 4 runs (174 atoms): 1,864 to 2,504 s each on 16 vCPUs (AMD EPYC, Intel Xeon)."]}